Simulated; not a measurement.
{"material": "amorphous Si₉₅Sr₅ oxynitride with 93% N", "family": "silicate glasses and oxynitrides", "design": {"base": "Si", "second": "Sr", "second_percent": 5, "third": null, "third_percent": 0, "fourth": null, "fourth_percent": 0, "nitrogen": 93}, "nominal_atomic_percent": {"N": 53.1, "O": 4.0, "Si": 40.75, "Sr": 2.14}, "method": "One cell of this glass, which learned potentials quenched from the melt and DFT then relaxed. One cell's values scatter about the glass's. Springs kept the hot anions from pairing. So fast a quench leaves more disorder than a real glass has, and the composition may really crystallise or unmix. VASP then calculated the cells in r²SCAN+rVV10 at one k-point, without spin. A learned potential proposes how the ions follow a strain or a field, and directions in which it slides are pinned. That can leave one cell's modulus a fifth too high. The moduli are Voigt's averages, an upper bound. Neighbours are counted within 1.32 times the cation's usual distance to its three nearest anions, and their means are over the cations. The mean bond length averages each kind of bond's median. The formation energy is from the elements' crystals and molecules, with no correction. The electrons' responses are plain r²SCAN's. The spectrum is of independent electrons on a finer mesh, with the empty bands raised by HSE06's shift. Tauc's line is fitted where α is 30,000 to 200,000 per cm, and no gap is given where it ends well below the cells' lowest transitions. The index is at 633 nm, from ε∞ in a finite field, with that spectrum's dispersion.", "check_against_measurements": {"summary": "Against measurements on dense films and bulk glasses of oxides and oxynitrides, this method's mean error, and its root-mean-square error in a change, were: density 1% low and 5% (45 cases); Young's modulus 18% low and 21% (29 cases); index 1% high and 3% (34 cases); dielectric constant κ 3% low and 37% (76 cases); Tauc gap 13% low and 23% (31 cases, and 1 with no value). Over amorphous materials of all sorts, they were 1% high and 2% for 50 bond lengths, and 1% high and 13% for 53 coordination numbers. No formation energy or thermal conductivity was compared.", "properties": {"density": {"bar": "met", "least_change_taken_as_resolved": "12%"}, "Young's modulus": {"bar": "missed, with an error in a change of 21% (23% among films), against a bar of 11% and 64% for predicting no change", "least_change_taken_as_resolved": "26%"}, "refractive index": {"bar": "missed, with an error in a change of 4.1% among films, against a bar of 3.5% and 19% for predicting no change", "least_change_taken_as_resolved": "7%"}, "dielectric constant κ": {"bar": "missed, with an error in a change of 37% (45% among films), against a bar of 15% and 90% for predicting no change", "least_change_taken_as_resolved": "45%"}, "Tauc gap": {"bar": "missed, with an error in a change of 23%, against a bar of 9% and 39% for predicting no change", "least_change_taken_as_resolved": "26%"}, "mean bond length": {"bar": "missed, with an error in a change of 2.7% among films, against a bar of 2% and 22% for predicting no change", "least_change_taken_as_resolved": "4%"}, "mean coordination number": {"bar": "missed, with an error in a change of 13% (15% among films), against a bar of 10% and 69% for predicting no change", "least_change_taken_as_resolved": "17%"}}}, "atoms_in_the_cell": {"N": 52, "O": 4, "Si": 40, "Sr": 2}, "density_g_per_cm3": 3.175, "youngs_modulus_gpa": 251.811, "mean_coordination": 4.19, "mean_bond_length_angstrom": 1.821, "formation_energy_ev_per_atom": -1.232, "static_dielectric_constant": 8.952, "refractive_index": 2.022, "tauc_gap_ev": 4.454, "bulk_modulus_gpa": 170.08, "shear_modulus_gpa": 100.464, "electronic_dielectric_constant": 3.975, "hse06_gap_between_levels_at_gamma_ev": 3.945, "failures": [], "structure_from_the_learned_potential": {"cubic_cell_side_angstrom": 10.312, "positions_angstrom": {"N": [[0.017, 8.005, 7.281], [1.877, 4.609, 3.187], [0.785, 3.028, 1.636], [0.679, 5.754, 1.167], [4.091, 9.504, 9.96], [6.64, 2.948, 2.317], [6.849, 3.884, 4.826], [7.658, 0.759, 6.527], [4.139, 6.813, 0.442], [7.188, 6.17, 1.383], [0.787, 8.297, 1.333], [9.051, 5.332, 6.067], [7.737, 1.002, 1.036], [7.517, 8.382, 7.592], [9.071, 9.267, 4.966], [6.543, 9.043, 4.931], [3.643, 4.035, 5.563], [1.201, 3.651, 6.764], [8.085, 8.812, 2.435], [7.812, 6.571, 4.338], [3.913, 9.228, 4.697], [5.098, 10.183, 7.319], [9.312, 4.047, 3.635], [1.679, 6.726, 9.139], [5.58, 2.574, 6.933], [7.057, 1.675, 9.152], [4.881, 8.693, 2.418], [5.034, 7.6, 8.054], [2.133, 6.347, 6.301], [8.134, 3.884, 0.24], [10.19, 0.503, 1.927], [9.231, 9.869, 9.118], [2.931, 4.346, 0.282], [8.612, 3.198, 7.631], [6.617, 5.894, 8.894], [0.225, 6.85, 4.185], [1.59, 2.413, 4.258], [2.785, 1.099, 6.401], [8.395, 1.358, 3.818], [4.302, 1.806, 1.095], [5.825, 5.458, 6.354], [5.686, 3.834, 0.087], [2.699, 8.895, 7.505], [3.713, 1.899, 8.988], [1.803, 0.623, 0.349], [10.113, 4.824, 8.851], [9.829, 1.977, 9.741], [9.048, 7.289, 9.849], [3.712, 5.131, 8.186], [1.534, 8.765, 5.2], [6.553, 8.417, 0.026], [2.616, 7.141, 3.231]], "O": [[4.222, 3.235, 3.262], [0.013, 1.191, 6.012], [2.447, 9.953, 2.651], [5.397, 0.88, 3.547]], "Si": [[0.453, 1.652, 0.789], [4.914, 8.316, 0.671], [1.209, 9.826, 1.593], [6.991, 2.585, 0.542], [5.166, 2.112, 2.528], [2.647, 4.756, 6.812], [3.311, 8.708, 3.166], [7.829, 7.669, 0.968], [7.245, 2.13, 7.534], [3.498, 0.744, 0.022], [5.36, 9.611, 3.881], [10.277, 8.345, 5.584], [5.22, 5.906, 7.874], [1.674, 7.477, 7.617], [9.331, 5.651, 4.386], [1.701, 4.42, 1.426], [1.868, 7.072, 4.774], [8.552, 0.286, 2.329], [3.148, 5.908, 9.75], [9.14, 3.477, 9.313], [6.583, 7.621, 8.821], [6.683, 9.63, 6.632], [1.088, 7.027, 2.26], [4.217, 9.022, 8.292], [7.343, 5.428, 5.599], [6.919, 5.105, 0.078], [7.864, 8.307, 4.09], [8.869, 0.657, 5.321], [4.175, 3.146, 10.215], [8.403, 0.799, 9.764], [7.777, 3.023, 3.609], [2.837, 9.667, 5.921], [1.406, 2.104, 5.893], [2.885, 3.562, 4.093], [0.55, 3.391, 3.272], [0.129, 6.218, 9.86], [9.857, 4.315, 7.192], [5.4, 3.848, 5.827], [9.045, 8.392, 8.464], [4.329, 1.463, 7.421]], "Sr": [[0.951, 0.43, 8.333], [5.123, 5.642, 2.519]]}}, "structure_relaxed_by_dft": {"cubic_cell_side_angstrom": 10.303, "positions_angstrom": {"N": [[0.013, 8.008, 7.272], [1.873, 4.603, 3.183], [0.804, 3.019, 1.623], [0.673, 5.747, 1.169], [4.099, 9.498, 9.948], [6.63, 2.94, 2.315], [6.845, 3.882, 4.82], [7.648, 0.76, 6.523], [4.135, 6.803, 0.467], [7.191, 6.168, 1.392], [0.76, 8.283, 1.368], [9.055, 5.331, 6.043], [7.728, 1.005, 1.04], [7.508, 8.383, 7.587], [9.067, 9.262, 4.949], [6.537, 9.032, 4.933], [3.639, 4.033, 5.563], [1.198, 3.643, 6.757], [8.078, 8.812, 2.429], [7.806, 6.574, 4.324], [3.91, 9.214, 4.688], [5.094, 10.174, 7.305], [9.3, 4.027, 3.618], [1.684, 6.721, 9.128], [5.573, 2.574, 6.923], [7.046, 1.67, 9.149], [4.893, 8.679, 2.419], [5.021, 7.592, 8.052], [2.117, 6.331, 6.296], [8.119, 3.883, 0.232], [10.183, 0.51, 1.939], [9.23, 9.864, 9.11], [2.923, 4.342, 0.272], [8.597, 3.202, 7.623], [6.607, 5.888, 8.887], [0.234, 6.83, 4.13], [1.597, 2.394, 4.251], [2.788, 1.098, 6.395], [8.385, 1.357, 3.818], [4.29, 1.804, 1.1], [5.815, 5.462, 6.34], [5.674, 3.834, 0.098], [2.69, 8.891, 7.496], [3.709, 1.892, 8.98], [1.794, 0.606, 0.34], [10.094, 4.835, 8.835], [9.818, 1.972, 9.731], [9.044, 7.293, 9.846], [3.707, 5.127, 8.18], [1.536, 8.745, 5.186], [6.551, 8.407, 0.029], [2.626, 7.12, 3.224]], "O": [[4.227, 3.248, 3.269], [0.009, 1.192, 6.006], [2.465, 9.936, 2.625], [5.382, 0.886, 3.56]], "Si": [[0.454, 1.646, 0.787], [4.914, 8.309, 0.671], [1.203, 9.812, 1.595], [6.98, 2.578, 0.537], [5.156, 2.114, 2.531], [2.642, 4.746, 6.815], [3.314, 8.685, 3.158], [7.829, 7.667, 0.969], [7.235, 2.128, 7.528], [3.489, 0.738, 0.027], [5.358, 9.601, 3.877], [10.267, 8.35, 5.579], [5.212, 5.902, 7.865], [1.67, 7.472, 7.607], [9.322, 5.638, 4.354], [1.701, 4.423, 1.422], [1.872, 7.052, 4.762], [8.544, 0.289, 2.333], [3.148, 5.907, 9.751], [9.137, 3.48, 9.309], [6.574, 7.616, 8.814], [6.674, 9.621, 6.628], [1.069, 7.009, 2.287], [4.211, 9.019, 8.28], [7.337, 5.431, 5.591], [6.911, 5.103, 0.083], [7.853, 8.304, 4.081], [8.858, 0.654, 5.318], [4.169, 3.145, 10.205], [8.398, 0.797, 9.76], [7.767, 3.016, 3.603], [2.836, 9.656, 5.909], [1.412, 2.1, 5.885], [2.879, 3.56, 4.092], [0.55, 3.363, 3.26], [0.135, 6.22, 9.86], [9.845, 4.315, 7.18], [5.395, 3.847, 5.818], [9.035, 8.39, 8.456], [4.325, 1.462, 7.409]], "Sr": [[0.944, 0.447, 8.313], [5.145, 5.654, 2.579]]}}, "run_times": ["melt and quench on the learned potential PET-MAD-S 1.6 (with VASP's single points, to correct its pressure), 6 runs (98 atoms): 2,692 to 8,216 s each on 4 vCPUs (AMD EPYC, Intel Xeon).", "r²SCAN+rVV10 relaxation in VASP, 6 runs (98 atoms): 222 to 566 s each on 16 vCPUs (AMD EPYC, Intel Xeon).", "r²SCAN response to a field in VASP, 4 runs (98 atoms): 656 to 1,564 s each on 16 vCPUs (AMD EPYC).", "r²SCAN+rVV10 force constants in VASP, 4 runs (98 atoms): 311 to 652 s each on 16 vCPUs (AMD EPYC).", "r²SCAN+rVV10 elastic constants in VASP, 6 runs (98 atoms): 476 to 737 s each on 16 vCPUs (AMD EPYC, Intel Xeon).", "HSE06 levels in VASP, 4 runs (98 atoms): 78 to 197 s each on 16 vCPUs (AMD EPYC, Intel Xeon).", "r²SCAN optical spectrum in VASP, 4 runs (98 atoms): 295 to 395 s each on 16 vCPUs (AMD EPYC, Intel Xeon)."]}